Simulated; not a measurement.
{"formula": "YCu2InO4", "space_group": "P-3m1", "property": "Seebeck coefficient against doping and temperature", "of": {"carriers": "holes"}, "method": {"name": "Boltzmann equation at a constant relaxation time, on r²SCAN's bands with spin–orbit coupling", "program": "The DFT code and BoltzTraP2 26.3.1", "known_error": "In our tests on 18 doped crystals with gaps under 1 eV in r²SCAN, it missed 76 measured coefficients by 24 μV/K in the median, and nine in ten by under 100. Our checks add no k-points between the lines that a note describes, so a value can occasionally be off by several times what they show, above all where many bands cross near an edge, as in a supercell."}, "notes": ["Each mass is that of one parabolic band with as many holes and the same conductivity or Seebeck coefficient. Those are of the holes alone, and count the undoped crystal's own among them.", "The values without an axis are for grains of all orientations side by side.", "While one sign of carrier conducts, the coefficient depends on how the relaxation time changes with energy, and not on its length. The second set of values has scattering in proportion to the density of states, which in doped crystals missed measurements by more, nearly always falling short, and sometimes had the wrong sign.", "Doping only moves the Fermi level in the static crystal's bands, which is crude at 10²¹ per cm³. Phonon drag and polarons are left out, and whether the crystal can be so doped or so heated isn't calculated.", "The remaining notes are on the crystal's structure and ground state.", "r²SCAN binds monovalent Cu in oxides too weakly against divalent Cu and the metal, by about 0.1 eV for each Cu atom in our test against measurement. So it makes Cu₂O unstable against CuO and Cu, though the real one is stable.", "r²SCAN puts Cu's and Ag's filled d levels too high, so such a compound's gap is typically 0.8 to 1.5 eV too narrow, and can close."], "caution": "Some of these results are doubtful; see the notes after them.", "values": {"net_doping_per_cm3": [1e+18, 1e+19, 1e+20, 1e+21], "seebeck_coefficient_microvolt_per_K": {"300 K": [805, 607, 409, 214], "600 K": [832, 659, 460, 261], "900 K": [-201, 527, 478, 279]}, "seebeck_coefficient_with_scattering_by_density_of_states_microvolt_per_K": {"300 K": [787, 589, 392, 209], "600 K": [123, 662, 476, 280], "900 K": [-509, -421, 429, 291]}, "seebeck_coefficient_by_axis_microvolt_per_K": {"a": {"300 K": [810, 612, 413, 217], "600 K": [835, 661, 462, 262], "900 K": [-194, 531, 478, 279]}, "c": {"300 K": [733, 535, 337, 144], "600 K": [741, 606, 409, 214], "900 K": [-320, 397, 490, 304]}}, "conductivity_over_relaxation_time_1e18_per_ohm_m_s": {"300 K": [0.0085, 0.085, 0.86, 8.7], "600 K": [0.009, 0.088, 0.88, 8.9], "900 K": [0.069, 0.098, 0.85, 8.5]}, "conductivity_over_relaxation_time_by_axis_1e18_per_ohm_m_s": {"a": {"300 K": [0.012, 0.12, 1.2, 12], "600 K": [0.013, 0.13, 1.3, 13], "900 K": [0.098, 0.14, 1.2, 12]}, "c": {"300 K": [0.0015, 0.015, 0.15, 1.2], "600 K": [0.00093, 0.009, 0.089, 0.81], "900 K": [0.013, 0.01, 0.077, 0.74]}}, "undoped_seebeck_coefficient_microvolt_per_K": {"600 K": -486, "900 K": -315}, "undoped_seebeck_coefficient_with_scattering_by_density_of_states_microvolt_per_K": {"600 K": -724, "900 K": -487}, "undoped_seebeck_coefficient_by_axis_microvolt_per_K": {"a": {"600 K": -474, "900 K": -312}, "c": {"600 K": -613, "900 K": -368}}, "undoped_conductivity_over_relaxation_time_1e18_per_ohm_m_s": {"600 K": 0.0028, "900 K": 0.084}, "undoped_conductivity_over_relaxation_time_by_axis_1e18_per_ohm_m_s": {"a": {"600 K": 0.0039, "900 K": 0.12}, "c": {"600 K": 0.00072, "900 K": 0.016}}, "undoped_carriers_of_each_sign_per_cm3": {"600 K": 5e+16, "900 K": 1.5e+18}, "fermi_level_below_the_valence_band_top_eV": {"300 K": [-0.18, -0.12, -0.06, 0.01], "600 K": [-0.4, -0.28, -0.16, -0.03], "900 K": [-0.58, -0.46, -0.28, -0.09]}, "conductivity_mass_in_electron_masses": {"300 K": [3.3, 3.3, 3.3, 3.2], "600 K": [3.2, 3.2, 3.2, 3.2], "900 K": [3.3, 3.3, 3.3, 3.3]}, "seebeck_mass_in_electron_masses": {"300 K": [11, 11, 11, 11], "600 K": [8.4, 8.4, 8.3, 8.0], "900 K": [6.5, 6.5, 6.5, 6.2]}, "highest_power_factor_over_relaxation_time_1e10_W_per_m_K2_s": {"300 K": 40, "600 K": 60, "900 K": 66}, "doping_at_that_power_factor_per_cm3": {"300 K": 1e+21, "600 K": 1e+21, "900 K": 1e+21}, "seebeck_coefficient_at_that_power_factor_microvolt_per_K": {"300 K": 214, "600 K": 261, "900 K": 279}, "gap_of_these_bands_eV": 0.89}, "structure": {"cell": {"a": 3.428, "c": 11.42}, "sites": [["Y", "1a", 0, 0, 0], ["Cu", "2d", "1/3", "2/3", 0.2528], ["In", "1b", 0, 0, 0.5], ["O", "2d", "1/3", "2/3", 0.0942], ["O", "2d", "1/3", "2/3", 0.4124]], "relaxed_in": "r²SCAN", "starting_structure": "a calculated one from the Open Quantum Materials Database"}, "ground_state": {"method": "r²SCAN", "program": "dft", "energy_above_hull_meV_per_atom": 40, "magnetic_order": "none"}, "notes_on_the_results": {"notes": ["The undoped crystal's own electrons and holes change the coefficient by 10 μV/K or more up to 10¹⁸ per cm³ at 600 K and up to 10¹⁹ at 900 K, and the second set's often at heavier doping and lower temperature too. Those values, of which some even have their sign reversed, hang on the gap, and on giving electrons and holes the same relaxation time. r²SCAN usually makes a gap too narrow. HSE06 gives these bands a gap of 1.89 eV.", "The bands have a gap of 0.89 eV, against a gap of 0.91 eV without spin–orbit coupling.", "Within 0.3 eV of their top, the valence bands have maxima at H (2 valleys, shared by 2 bands). Valleys with a barrier of under 15 meV between them count as one. Where two bands cross, the interpolation can make the crossing look like a valley.", "The sums count the calculated bands' states within 1.2 eV of the band edges, with BoltzTraP2's limit on the Fermi function's argument (fd._FD_XMAX) set to 60. For the second set, our script finds the mean squared velocity at each energy in bins of 0.005 meV, on up to eight randomly shifted k-meshes.", "BoltzTraP2 interpolated the bands from 757 k-points that symmetry leaves distinct, and misses further points near the edges by about 1 meV. The crystal's lattice planes lie up to 11.4 Å apart, so each k-point near a band edge was put on a line of 16 across the zone, at right angles to those planes. As a check, the sums were repeated with lines of half as many, and with a Fourier series that is smoother from one line to the next, each time with other random shifts. That changes the given tables of Seebeck coefficients and conductivities by 1% or less, with a coefficient's size taken as at least 86 μV/K and at most 500.", "The undoped values hang on the gap, and the coefficient above all on the assumption that electrons and holes have the same relaxation time. At 600 K they hold only for a perfect crystal, since a real one's defects can outnumber so few carriers. At 300 K so few carriers cross the gap that they aren't given.", "The highest power factor is sought among the dopings of 10¹⁷ to 10²¹ per cm³ that give the coefficient the carriers' own sign, and leave the Fermi level within 0.5 eV of the gap. At 300, 600 and 900 K it is still rising at one of those limits."]}, "run_times": {"this_property": ["r²SCAN+SOC single point with band energies, 3 runs (8 atoms, 225 k-points): from 7 s (bands at 3 k-points) to 17 s (bands at 54 k-points) on 16 vCPUs (AMD EPYC), summing to 40 s.", "r²SCAN+SOC single point with band energies, 3 runs (8 atoms, 225 k-points): from 1.7 min (bands at 200 k-points) to 2.3 min (bands at 199 k-points) on 4 vCPUs (Intel Xeon), summing to 6.3 min.", "BoltzTraP2, band interpolation and Boltzmann transport, 3 runs (8 atoms, 9 bands): from 15 s (385 irreducible k-points) to 20 s (757 irreducible k-points) on 4 vCPUs (AMD EPYC), summing to 53 s.", "BoltzTraP2, band interpolation and search for valleys (8 atoms, 9 bands, 165 irreducible k-points): 4 s on 4 vCPUs (AMD EPYC).", "Together these used 40 vCPU-minutes."]}}